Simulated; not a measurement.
{"formula": "Mg8In2Ga", "space_group": "C2/m", "property": "plasma frequency and Fermi velocity", "method": {"name": "r²SCAN", "program": "The DFT code and BoltzTraP2 26.3.1", "known_error": "In our tests on 28 metals, its plasma frequencies missed the measured ones by 13% in the median and were mostly too high, most of all in the magnets Fe and FeSn, at 1.7 and 2.6 times the measured."}, "notes": ["BoltzTraP2 interpolated the bands from 14946 irreducible k-points. The sums over the Fermi surface are at 300 K, without spin–orbit coupling. The plasma frequency is Drude's, unscreened. All electrons are taken to have one mean free path λ, which isn't calculated. Correlations that make electrons heavier are left out."], "values": {"plasma_frequency_eV": 6.77, "rms_fermi_velocity_1e5_m_per_s": 10.1, "resistivity_times_mean_free_path_1e-16_ohm_m2": 11.4, "lowest_plasma_frequency_eV": 6.65, "highest_plasma_frequency_eV": 6.87, "resistivity_times_mean_free_path_along_best_axis_1e-16_ohm_m2": 11.1, "resistivity_times_mean_free_path_along_worst_axis_1e-16_ohm_m2": 11.6}, "structure": {"cell": {"a": 15.885, "b": 4.458, "c": 7.021, "beta": 105.87}, "sites": [["Mg", "4i", 0.0908, 0, 0.4471], ["Mg", "4i", 0.1774, 0, 0.9149], ["Mg", "4i", 0.3626, 0, 0.8151], ["Mg", "4i", 0.4571, 0, 0.2635], ["In", "4i", 0.2778, 0, 0.3536], ["Ga", "2a", 0, 0, 0]], "relaxed_in": "r²SCAN", "starting_structure": "a calculated one from the Alexandria database"}, "ground_state": {"method": "r²SCAN", "program": "dft", "energy_above_hull_meV_per_atom": 49, "magnetic_order": "none"}, "notes_on_the_results": {"notes": ["The plasma frequency is 6.87 eV along b, 6.78 at 22° from [10−1] and 6.65 at 22° from [101], with a root mean square of 6.77. On their own k-mesh, these sums have 0.37 states per eV and atom at the Fermi level.", "The resistivity times λ is 11.1 × 10⁻¹⁶ Ω m² along b, 11.3 at 2° from c and 11.6 at 2° from the normal to the bc plane, with a harmonic mean of 11.4."]}, "run_times": {"this_property": ["r²SCAN single point with band energies, 19 runs (11 atoms, 200 k-points): from 11 s (bands at 95 k-points) to 71 s (bands at 2,135 k-points) on 16 vCPUs, summing to 12 min.", "BoltzTraP2, band interpolation and Boltzmann transport, 4 runs (11 atoms): from 13 s (8 bands, 95 irreducible k-points) to 31 s (9 bands, 1,978 irreducible k-points) on 4 vCPUs (Intel Xeon), summing to 74 s.", "BoltzTraP2, band interpolation and Boltzmann transport, 2 runs (11 atoms, 9 bands): 95 s (5,368 irreducible k-points) and 13 min (14,946 irreducible k-points) on 32 vCPUs.", "Together these used 11 vCPU-hours."]}}